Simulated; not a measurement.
{"formula": "CuInO2", "space_group": "R-3m", "property": "elastic stiffness", "method": {"name": "r²SCAN, from the stresses under strains of about 1% with the atoms relaxed, at 0 K", "program": "dft", "known_error": "In our tests of r²SCAN on semiconductors and insulators without moments, the bulk modulus was typically 6% from the measured one (167 crystals), and the shear modulus 4%, mostly too high (57)."}, "notes": ["The constants are the independent ones, in Voigt's notation, with x along a and y in the plane of a and b.", "The first three moduli are a polycrystal's, as Hill's means of Reuss's and Voigt's bounds, and they give the sound speeds and the Debye temperature. The hydrostatic bulk modulus is a single crystal's, in the limit of zero pressure. The minimum conductivity is Cahill's estimate of what vibrations alone would carry in the same solid fully disordered, at high temperature, and isn't the crystal's.", "An elastically stable crystal can still have unstable vibrations.", "The remaining notes are on the crystal's structure and ground state.", "r²SCAN binds monovalent Cu in oxides too weakly against divalent Cu and the metal, by about 0.1 eV for each Cu atom in our test against measurement. So it makes Cu₂O unstable against CuO and Cu, though the real one is stable.", "r²SCAN puts Cu's and Ag's filled d levels too high, so such a compound's gap is typically 0.8 to 1.5 eV too narrow, and can close."], "caution": "Some of these results are doubtful; see the notes after them.", "structure": {"cell": {"a": 3.307, "c": 17.317}, "sites": [["Cu", "3a", 0, 0, 0], ["In", "3b", 0, 0, 0.5], ["O", "6c", 0, 0, 0.1056]], "relaxed_in": "r²SCAN", "starting_structure": "a measured one from the Crystallography Open Database"}, "values": {"bulk_modulus_GPa": 140, "shear_modulus_GPa": 39.5, "young_modulus_GPa": 108, "poisson_ratio": 0.37, "elastically_stable": true, "elastic_constants_GPa": {"C11": 190, "C12": 81.0, "C13": 110, "C33": 349, "C44": 18.7, "C14": 0.0}, "density_g_per_cm3": 6.39, "hydrostatic_bulk_modulus_GPa": 133, "bulk_modulus_bounds_GPa": [133, 148], "shear_modulus_bounds_GPa": [32.0, 47.0], "universal_anisotropy_index": 2.4, "bulk_over_shear_modulus": 3.55, "young_moduli_along_x_y_z_GPa": [142, 142, 260], "linear_compressibilities_along_x_y_z_per_TPa": [3.39, 3.39, 0.73], "longitudinal_sound_speed_km_per_s": 5.5, "transverse_sound_speed_km_per_s": 2.49, "mean_sound_speed_km_per_s": 2.8, "debye_temperature_K": 349, "minimum_lattice_thermal_conductivity_W_per_m_K": 1.0}, "ground_state": {"method": "r²SCAN", "program": "dft", "energy_above_hull_meV_per_atom": 21, "magnetic_order": "none"}, "notes_on_the_results": {"notes": ["The crystal is so anisotropic that its polycrystal's shear modulus, and what follows from that, is only a rough guide."]}, "run_times": {"this_property": ["r²SCAN relaxation in a fixed cell for the elastic constants, 4 runs (4 atoms, 1,323 k-points, 3 steps): 13 to 26 s each on 16 vCPUs (AMD EPYC), summing to 67 s.", "r²SCAN relaxation in a fixed cell for the elastic constants (4 atoms, 1,323 k-points, 2 steps): 7 s on 4 vCPUs (AMD EPYC).", "Together these used 18 vCPU-minutes."]}}